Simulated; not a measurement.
{"formula": "Rb2SbBrCl6", "space_group": "P-1", "property": "refractive index and optical absorption", "method": {"name": "r²SCAN+rVV10 by independent particles, moved to HSE06's gap, without excitons, local fields, phonons or spin–orbit coupling", "program": "dft", "known_error": "In our tests on 54 crystals with direct gaps over 1.2 eV, it missed the refractive index measured below the gap by 3% on average, while Abbe numbers were about a quarter too high, and absorption near the edge was often only half the measured."}, "notes": ["If p, d or f levels of Sb form a band edge, spin–orbit coupling mixes them, which can shrink the spread between polarisations.", "The onsets share the error of HSE06's gap. In our tests on 31 oxides and halides of Zn, Cd, Ga, In, Ge, Sn or Sb, HSE06's gap was nearly always narrower than the measured one, by 0.55 eV on average."], "caution": "Some of these results are doubtful; see the notes after them.", "structure": {"cell": {"a": 6.901, "b": 6.998, "c": 7.091, "alpha": 98.59, "beta": 86.23, "gamma": 92.48}, "sites": [["Rb", "1a", 0, 0, 0], ["Rb", "1f", 0.5, 0, 0.5], ["Sb", "1e", 0.5, 0.5, 0], ["Br", "1b", 0, 0, 0.5], ["Cl", "2i", 0.2543, 0.6761, 0.1994], ["Cl", "2i", 0.2687, 0.3898, 0.7663], ["Cl", "2i", 0.4149, 0.2168, 0.1515]], "relaxed_in": "r²SCAN+rVV10", "starting_structure": "a calculated one from the Alexandria database"}, "values": {"refractive_index_at_long_wavelengths": 1.94, "electronic_permittivity": 3.83, "refractive_index_at_589_nm": 1.77, "refractive_index_at_589_nm_by_polarisation": {"at 42° from a": 1.95, "at 48° from a": 1.62, "at 38° from b": 1.79}, "birefringence_at_long_wavelengths": 0.526, "birefringence_at_589_nm": 0.337, "abbe_number": null, "onset_of_direct_absorption_at_1_per_μm_eV": 1.65, "onset_above_band_gap_eV": 0.19, "onset_of_direct_absorption_at_10_per_μm_eV": 1.78, "direct_absorption_at_589_nm_per_μm": 28, "efficiency_of_an_ideal_solar_cell_0.5_μm_thick_by_direct_absorption_percent": 22.1}, "ground_state": {"method": "r²SCAN+rVV10", "program": "dft", "energy_above_hull_meV_per_atom": 62, "magnetic_order": "none"}, "notes_on_the_results": {"notes": ["Every transition is moved up by 0.54 eV, which makes the least direct gap 1.65 eV, as in HSE06. The band gap in HSE06 is 1.46 eV, and without phonons nothing is absorbed between the two.", "The transition across r²SCAN+rVV10's least direct gap, at Γ, is allowed: its Kane energy 2|p|²/m is 1.12 eV, as a mean over polarisations.", "Some polarisation reaches 1 per μm at 1.65 eV, and at 1.97 eV all of them do, a spread of 0.32 eV. The first polarisation lies at 47° from b and the last at 40° from c, 88° apart.", "Up to 9 eV, the mean ε₂, smoothed by 0.1 eV, has 5 peaks, of which the lowest in energy and the most prominent are 5.4 at 2.0 eV, 1.4 at 6.1 eV, 4.7 at 7.1 eV and 4.8 at 8.8 eV.", "Light of 589 nm lies above the direct gap, so the index there is the real part of a complex one, which we haven't tested and which can change fast with the wavelength. The mean index doesn't rise from 656 nm to 486, where it is 2.52 and 1.02, so it has no Abbe number.", "The mean indices, the absorption, its onsets and the efficiency are from n and k averaged over the three principal polarisations, whose permittivities are the eigenvalues of the complex tensor. The electronic permittivity is the mean of those eigenvalues in the static limit, and so needn't be the mean index squared. At 589 nm the three polarisations have indices of 1.44, 1.79 and 2.06, and coefficients 4πk/λ of 25, 1.7 and 57 per μm. The principal polarisations aren't all linear here, so their indices differ from those of linear ones, which give the birefringence. The onsets that are given for single polarisations are for linear ones, which needn't be these. Where the polarisations differ much, a real film or powder can be far from their mean, depending on its grains' size and orientation. Strong transitions at lower photon energies push at least one polarisation's ε₁ near or below zero there. Local fields and those transitions' lifetimes would move and weaken that resonance, so the values at this wavelength are only rough.", "Sunlight (AM1.5G) offers 30.4 mA/cm² above the band gap of 1.46 eV, of which a film 500 nm thick on a mirror, with no reflection at its front, absorbs 20.8 by direct transitions. With only the radiative loss of a perfect absorber with that gap, a film's efficiency would be 22.1%.", "At photon energies where a polarisation has a negative ε₁ and an ε₂ under 0.05, it reflects light and hardly absorbs it, so its k counts as zero in the absorption, the onsets and the efficiency.", "Spin–orbit coupling, which is left out, narrows the least direct gap by 0.09 eV, and may move the onsets by as much.", "The remaining notes are on the crystal's structure and ground state.", "The crystal's relaxation moved far from the starting structure.", "At its size, the gap in r²SCAN+rVV10 is typically 20 to 40% too narrow, by our tests, and can be under half the real one."]}, "run_times": {"this_property": ["HSE06 single point with band energies (10 atoms, 48 k-points, bands at 7 k-points): 20 s on 32 vCPUs (Intel Xeon).", "r²SCAN+rVV10 single point with independent-particle optics (10 atoms, 96 k-points, 48-point k-mesh for the optics, 100 bands, k·p interpolation between the k-points): 30 s on 16 vCPUs (Intel Xeon).", "r²SCAN+rVV10 single point with independent-particle optics (10 atoms, 96 k-points, 1 k-point for the optics, 17 empty bands): 18 s on 16 vCPUs (Intel Xeon).", "Together these used 23 vCPU-minutes."]}}